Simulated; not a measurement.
{"material": "amorphous Hf₅₆Si₂₆La₁₈ oxide", "nominal_atomic_percent": {"Hf": 19.24, "La": 6.19, "O": 65.64, "Si": 8.93}, "how_its_cells_were_made": "The learned potential PET-MAD-S 1.6 cooled 6 melts of about 98 atoms (starting temperature 4200 to 4500 K) at 93 to 99 K/ps, with its pressure corrected to DFT's, to 45% of their starting temperature, and then to 300 K in a few ps. VASP, in r²SCAN+rVV10 without spin, then relaxed each glass's atoms and volume at 0 K. Springs kept the hot anions from pairing. So fast a quench leaves more disorder than a real glass has, and the composition may really crystallise or unmix.", "cells": 6, "density": {"method": "The volume that VASP's r²SCAN+rVV10 gave after the learned potential's quench.", "known_error": "It was 4% from the measured density (root mean square) in 45 oxide glasses and dense films.", "g_per_cm3": 6.99}, "thermal_conductivity": {"method": "Calculated by the harmonic theory of Allen and Feldman, in r²SCAN+rVV10 without spin, by our plane-wave PAW DFT code. That relaxed each cell's atoms again at its volume, to 0.003 eV/Å, and found its force constants by perturbation theory, at 500 eV and Γ. They were interpolated to 4×4×4 wavevectors, with the long-ranged forces of the Born charges. A mode's diffusivity sums its couplings to the others by the heat flux, and we gave that sum's delta function a Gaussian's standard deviation of 1.2 meV, which is four spacings of the lower half of the modes. The modes have Bose–Einstein statistics, and the structure is frozen at every temperature. Anharmonicity, the long free paths of sound waves, any electrons' heat and a film's interfaces are left out.", "known_error": "It usually reads low, and it failed its check on films. For about 55 bulk oxide glasses at room temperature, it gave a median 0.8 of the measured value, and 0.65 to 1.1 for eight in ten. About a quarter of those were measured as diffusivities, which we multiplied by our own heat capacities. For 19 oxide and nitride films the median was 0.8 too, but that range was 0.5 to 1.6, and it predicted the changes between one laboratory's films no better than assuming none. In–Zn and In–Ga–Zn oxides read 0.45 to 0.75, and no oxide of Hf or Zr could be checked. Other temperatures are nearly unchecked, and the cold values can be much lower still, as Si₃N₄'s was at 100 K.", "numerical_tests": "In tests on three to fourteen oxide cells each, other k-points, a higher cutoff or HSE06 moved the value at 300 K by under 2%. Twice the atoms moved Al₂O₃'s by 2%, and SiO₂'s by −1 ± 8%. VASP's force constants, with our own sum, agreed within 3% in two cells.", "cautions": ["Some of these results are doubtful; see the notes after them."], "at_300_k_w_per_m_k": 0.67, "its_standard_error_over_the_cells": 0.01, "by_cell_at_300_k_w_per_m_k": {"1": 0.679, "2": 0.678, "3": 0.621, "4": 0.669, "5": 0.662, "6": 0.711}, "thermal_diffusivity_at_300_k_mm2_per_s": 0.296, "by_temperature_w_per_m_k": {"100 K": 0.351, "150 K": 0.471, "200 K": 0.559, "250 K": 0.623, "300 K": 0.67, "400 K": 0.73, "500 K": 0.764, "600 K": 0.785}, "notes_on_the_results": {"cautions": ["In cell 1, some interpolated modes away from Γ are imaginary, and are left out."]}}, "minimum_thermal_conductivity": {"method": "Cahill and Pohl's formula, for comparison, with the speeds of sound from Voigt's averages of VASP's r²SCAN+rVV10 elastic constants. For those a learned potential proposed how the ions follow a strain.", "known_error": "For about 75 oxides and nitrides, the value at 300 K was a median 1.0 times the measured one, and 0.7 to 1.6 for eight in ten. Such cells' Young's moduli average about a fifth under the measured ones, so the speeds are probably a tenth low.", "longitudinal_and_transverse_speeds_km_per_s": [4.65, 2.4], "at_300_k_w_per_m_k": 0.85, "at_high_temperature_w_per_m_k": 0.94}, "thermodynamics": {"method": "Our harmonic sums over the same r²SCAN+rVV10 modes of our DFT code, at constant volume.", "known_error": "They weren't checked against measurements. They leave out anharmonicity, expansion, the glass transition and the configurational entropy.", "heat_capacity_j_per_g_k": {"100 K": 0.139, "150 K": 0.204, "200 K": 0.255, "250 K": 0.294, "300 K": 0.324, "400 K": 0.364, "500 K": 0.388, "600 K": 0.403}, "vibrational_entropy_at_300_k_j_per_k_and_mole_of_atoms": 19.7, "zero_point_energy_mev_per_atom": 74.5}, "vibrations": {"method": "Our sums over the same harmonic r²SCAN+rVV10 modes and Allen–Feldman diffusivities of our DFT code, with the cells pooled. A participation ratio is 1 where all atoms share a mode's energy equally.", "known_error": "They weren't checked against measurements. In four cells of various glasses, VASP's wavenumbers agreed within about 5 cm⁻¹ (root mean square). So small a cell describes the lowest band poorly, and overstates a localised mode's participation ratio.", "columns": ["per cent of the modes", "their mean diffusivity in mm²/s", "per cent of the conductivity at 300 K", "their mean participation ratio at Γ", "per cent of the infrared intensity at Γ, by the Born charges of every cell"], "by_wavenumber_per_cm": {"0 to 100": [10.3, 0.505, 24.0, 0.22, 1.0], "100 to 200": [18.3, 0.327, 26.7, 0.3, 5.6], "200 to 300": [14.9, 0.247, 15.2, 0.37, 13.0], "300 to 400": [13.0, 0.245, 11.7, 0.33, 16.2], "400 to 500": [11.8, 0.247, 9.3, 0.3, 16.5], "500 to 600": [10.6, 0.248, 7.1, 0.28, 12.7], "600 to 700": [5.9, 0.268, 3.5, 0.21, 6.7], "700 to 800": [4.0, 0.149, 1.1, 0.11, 4.6], "800 to 900": [4.0, 0.072, 0.4, 0.06, 6.8], "900 to 1000": [4.5, 0.126, 0.6, 0.09, 10.0], "1000 to 1100": [2.4, 0.143, 0.3, 0.06, 6.0], "1100 to 1200": [0.2, 0.053, 0.0, 0.03, 0.8]}}, "dielectric_response": {"method": "Perturbation theory in r²SCAN+rVV10 by our DFT code, on a shifted 2×2×2 mesh, with the ions' part from the harmonic modes at Γ. One soft mode can dominate that part in a cell, so these are medians over every cell.", "known_error": "These weren't themselves checked against measurements. In 356 oxide cells both constants were a median 2% above those of a method in VASP, whose static constant erred by about 25% against measured oxides. That one was 1.6 to 1.8 times too high for five of nine films with much La or Zr, and only 0.4 to 0.6 of the four highest measured constants, those of Nb₂O₅, SrTa₂O₆, LaLuO₃ and a bismuth borate.", "electronic_dielectric_constant": 3.74, "static_dielectric_constant": 16.0, "mean_born_charges_e": {"Hf": 4.8, "La": 4.2, "O": -2.26, "Si": 3.4}}, "run_times": ["r²SCAN+rVV10 relaxation, perturbation theory with a field and Allen–Feldman sums in our DFT code, 6 runs (96 to 99 atoms): 668 to 858 s each on 16 vCPUs (AMD EPYC)."]}